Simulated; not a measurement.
{"formula": "ZrHSI", "space_group": "R3m", "property": "refractive index and optical absorption", "method": {"name": "r²SCAN+rVV10 by independent particles, moved to HSE06's gap, without excitons, local fields, phonons or spin–orbit coupling", "program": "dft", "known_error": "In our tests on 54 crystals with direct gaps over 1.2 eV, it missed the refractive index measured below the gap by 3% on average, while Abbe numbers were about a quarter too high, and absorption near the edge was often only half the measured."}, "notes": ["Local fields would lower the index and the absorption most for light polarised perpendicular to its layers. In our tests on four layered semiconductors, that index less the one within the layers was 0.2 to 0.6 too high, so a large birefringence may be half the real one, and a small one many times too small or of the wrong sign.", "The onsets share the error of HSE06's gap. In our tests on 150 semiconductors to which it gave 1 to 4 eV, HSE06 missed the measured gap by 0.3 eV on average, and was up to about 1 eV too narrow in ionic ones.", "Coordinates of k are in the reciprocal axes of the conventional cell.", "The remaining notes are on the crystal's structure and ground state.", "The gap in r²SCAN+rVV10 is typically 20 to 30% too narrow, by our tests."], "caution": "Some of these results are doubtful; see the notes after them.", "structure": {"cell": {"a": 3.646, "c": 20.593}, "sites": [["Zr", "3a", 0, 0, 0], ["H", "3a", 0, 0, 0.3416], ["S", "3a", 0, 0, 0.5928], ["I", "3a", 0, 0, 0.771]], "relaxed_in": "r²SCAN+rVV10", "starting_structure": "a calculated one from the Alexandria database"}, "values": {"refractive_index_at_long_wavelengths": 2.79, "electronic_permittivity": 7.78, "refractive_index_at_589_nm": 3.05, "refractive_index_at_589_nm_by_polarisation": {"across c": 3.12, "along c": 2.9}, "birefringence_at_long_wavelengths": 0.165, "birefringence_at_589_nm": 0.222, "abbe_number": 7.3, "onset_of_direct_absorption_at_1_per_μm_eV": 2.85, "onset_above_band_gap_eV": 0.29, "onset_of_direct_absorption_at_10_per_μm_eV": 2.93, "direct_absorption_at_589_nm_per_μm": 0, "efficiency_of_an_ideal_solar_cell_0.5_μm_thick_by_direct_absorption_percent": 5.7}, "ground_state": {"method": "r²SCAN+rVV10", "program": "dft", "energy_above_hull_meV_per_atom": 0, "magnetic_order": "none"}, "notes_on_the_results": {"notes": ["Every transition is moved up by 0.53 eV, which makes the least direct gap 2.85 eV, as in HSE06. The band gap in HSE06 is 2.56 eV, and without phonons nothing is absorbed between the two.", "The transition across r²SCAN+rVV10's least direct gap, at a point near k = (0.1, 0.1, 0), is allowed: its Kane energy 2|p|²/m is 1.07 eV, as a mean over polarisations (0.83 across c and 1.6 along c).", "Up to 10 eV, the mean ε₂, smoothed by 0.1 eV, has 5 peaks, of which the lowest in energy and the most prominent are 5.2 at 3.1 eV, 13 at 4.7 eV, 11 at 5.6 eV and 13 at 6.2 eV.", "Sunlight (AM1.5G) offers 5.5 mA/cm² above the band gap of 2.56 eV, of which a film 500 nm thick on a mirror, with no reflection at its front, absorbs 2.8 by direct transitions. With only the radiative loss of a perfect absorber with that gap, a film's efficiency would be 5.7%.", "Spin–orbit coupling, which is left out, narrows the least direct gap by 0.10 eV, and may move the onsets by as much."]}, "run_times": {"this_property": ["HSE06 single point with band energies (4 atoms, 196 k-points, bands at 4 k-points): 14 s on 16 vCPUs (AMD EPYC).", "r²SCAN+rVV10 single point with independent-particle optics (4 atoms, 256 k-points, 40 bands, k·p interpolation between the k-points): 23 s on 4 vCPUs (Intel Xeon).", "r²SCAN+rVV10 single point with independent-particle optics (4 atoms, 256 k-points, 1 k-point for the optics, 13 empty bands): 15 s on 4 vCPUs (Intel Xeon).", "Together these used 6.3 vCPU-minutes."]}}